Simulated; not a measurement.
{"series": "Core levels after a step on several surfaces: first W(NtBu)₂(NMe₂)₂ binds at X–H and loses NMe₂ as HNMe₂; and in this step H₂O replaces the grafted group's NMe₂ with OH, releasing HNMe₂", "what_changes": "the surface", "about": "These values are gathered from the members' own records, and the series may have further members that aren't given here. A pair of members is compared in the methods that have both. The methods disagree on it if two put it in opposite orders, each by more than any stated margin, and it's otherwise too close to tell if one is within that margin. Signs are counted likewise. A percentage is null where the mean size is within the margin. Agreement between methods doesn't show that they're right.", "quantities": [{"quantity": "W 4f7/2 binding energy from the clean face's vacuum level, in eV", "methods_and_checks": ["Plane-wave PAW DFT in VASP 6.6.1, as the difference of total energies with and without a core hole, corrected on a surface for the hole's periodic images. Each functional takes the same structure, which r²SCAN+rVV10 in our DFT code relaxed, mostly from a learned potential's proposal. Each element's binding energies are tied to one measured line, so the functionals' agreement on their size shows little, and it's their changes between members that test them. The runs have a frozen core, and on our test molecules r²SCAN's 2p shifts of Al, Si, P and S were on average 6 to 7% larger than all-electron PySCF's, by up to 0.6 eV, and some metals' were off by as large a share or more. A small shift whose initial- and final-state parts nearly cancel can be off by a larger one. A member with unlike atoms of an element gives the sort that its note names. Unless the quantity names an element, that atom can be of another element from one member to the next, as the one that binds comes first. Outside metals each face has its own zero, its vacuum level, so a change of binding energy between faces includes that of their potentials, and spectra wouldn't show it as it stands. Members can differ in their site and coverage, and their own records have the known errors."], "members": [{"member": "amorphous InGaZnO₄ with 6.9 OH per nm²", "note": "4f7/2 of W in C8H19N2OW, bonded to 2 N and O, and to 2 O of the surface; its sort is unchecked against measurements", "r²SCAN": 38.97, "HSE06": 39.24, "PBEsol": 38.57}, {"member": "hydroxylated monoclinic HfO₂(-111), with 2.3 terminal OH and 2.3 bridging OH per nm²", "note": "4f7/2 of W in C8H19N2OW, bonded to 2 N and O, and to 2 O of the surface; its sort is unchecked against measurements", "r²SCAN": 39.14, "HSE06": 39.38, "PBEsol": 38.79}, {"member": "α-cristobalite SiO₂(101) with 4.9 single silanols per nm²", "note": "4f7/2 of W in C8H19N2OW, bonded to 2 N and O, and to O of the surface; its sort is unchecked against measurements", "r²SCAN": 39.36, "HSE06": 39.54, "PBEsol": 39.02}], "agreement": {"margin": 0.1, "all methods": {"on_each_member's_sign": {"agree": 3, "disagree": 0}, "on_each_pair's_order": {"agree": 3, "disagree": 0}}, "HSE06 against r²SCAN": {"on_each_member's_sign": {"agree": 3, "disagree": 0}, "on_each_pair's_order": {"agree": 3, "disagree": 0}, "mean_difference": 0.23, "mean_absolute_difference_as_percent_of_the_mean_size": 0.6, "mean_absolute_difference_in_changes_between_members_as_percent_of_their_mean_size": 23.1}, "PBEsol against r²SCAN": {"on_each_member's_sign": {"agree": 3, "disagree": 0}, "on_each_pair's_order": {"agree": 3, "disagree": 0}, "mean_difference": -0.363, "mean_absolute_difference_as_percent_of_the_mean_size": 0.9, "mean_absolute_difference_in_changes_between_members_as_percent_of_their_mean_size": 15.4}}}, {"quantity": "N 1s binding energy from the clean face's vacuum level, in eV", "methods_and_checks": ["Plane-wave PAW DFT in VASP 6.6.1, as the difference of total energies with and without a core hole, corrected on a surface for the hole's periodic images. Each functional takes the same structure, which r²SCAN+rVV10 in our DFT code relaxed, mostly from a learned potential's proposal. Each element's binding energies are tied to one measured line, so the functionals' agreement on their size shows little, and it's their changes between members that test them. The runs have a frozen core, and on our test molecules r²SCAN's 2p shifts of Al, Si, P and S were on average 6 to 7% larger than all-electron PySCF's, by up to 0.6 eV, and some metals' were off by as large a share or more. A small shift whose initial- and final-state parts nearly cancel can be off by a larger one. A member with unlike atoms of an element gives the sort that its note names. Unless the quantity names an element, that atom can be of another element from one member to the next, as the one that binds comes first. Outside metals each face has its own zero, its vacuum level, so a change of binding energy between faces includes that of their potentials, and spectra wouldn't show it as it stands. Members can differ in their site and coverage, and their own records have the known errors."], "members": [{"member": "amorphous InGaZnO₄ with 6.9 OH per nm²", "note": "1s of N in C8H19N2OW, bonded to C and W, and to Ga of the surface; its sort is unchecked against measurements", "r²SCAN": 402.1, "HSE06": 402.24, "PBEsol": 402.26}, {"member": "hydroxylated monoclinic HfO₂(-111), with 2.3 terminal OH and 2.3 bridging OH per nm²", "note": "1s of N in C8H19N2OW, bonded to C and W, and to Hf of the surface; its sort is unchecked against measurements", "r²SCAN": 402.24, "HSE06": 402.37, "PBEsol": 402.43}, {"member": "α-cristobalite SiO₂(101) with 4.9 single silanols per nm²", "note": "1s of N in C8H19N2OW, bonded to C and W; its sort is unchecked against measurements", "r²SCAN": 402.67, "HSE06": 402.79, "PBEsol": 402.82}], "agreement": {"margin": 0.1, "all methods": {"on_each_member's_sign": {"agree": 3, "disagree": 0}, "on_each_pair's_order": {"agree": 3, "disagree": 0}}, "HSE06 against r²SCAN": {"on_each_member's_sign": {"agree": 3, "disagree": 0}, "on_each_pair's_order": {"agree": 3, "disagree": 0}, "mean_difference": 0.13, "mean_absolute_difference_as_percent_of_the_mean_size": 0.0, "mean_absolute_difference_in_changes_between_members_as_percent_of_their_mean_size": 3.5}, "PBEsol against r²SCAN": {"on_each_member's_sign": {"agree": 3, "disagree": 0}, "on_each_pair's_order": {"agree": 3, "disagree": 0}, "mean_difference": 0.167, "mean_absolute_difference_as_percent_of_the_mean_size": 0.0, "mean_absolute_difference_in_changes_between_members_as_percent_of_their_mean_size": 7.0}}}, {"quantity": "O 1s binding energy from the clean face's vacuum level, in eV", "methods_and_checks": ["Plane-wave PAW DFT in VASP 6.6.1, as the difference of total energies with and without a core hole, corrected on a surface for the hole's periodic images. Each functional takes the same structure, which r²SCAN+rVV10 in our DFT code relaxed, mostly from a learned potential's proposal. Each element's binding energies are tied to one measured line, so the functionals' agreement on their size shows little, and it's their changes between members that test them. The runs have a frozen core, and on our test molecules r²SCAN's 2p shifts of Al, Si, P and S were on average 6 to 7% larger than all-electron PySCF's, by up to 0.6 eV, and some metals' were off by as large a share or more. A small shift whose initial- and final-state parts nearly cancel can be off by a larger one. A member with unlike atoms of an element gives the sort that its note names. Unless the quantity names an element, that atom can be of another element from one member to the next, as the one that binds comes first. Outside metals each face has its own zero, its vacuum level, so a change of binding energy between faces includes that of their potentials, and spectra wouldn't show it as it stands. Members can differ in their site and coverage, and their own records have the known errors."], "members": [{"member": "amorphous InGaZnO₄ with 6.9 OH per nm²", "note": "1s of O in C8H19N2OW, bonded to H and W; its sort is unchecked against measurements", "r²SCAN": 536.57, "HSE06": 536.61, "PBEsol": 536.55}, {"member": "hydroxylated monoclinic HfO₂(-111), with 2.3 terminal OH and 2.3 bridging OH per nm²", "note": "1s of O in C8H19N2OW, bonded to H and W, and to Hf of the surface; its sort is unchecked against measurements", "r²SCAN": 537.54, "HSE06": 537.58, "PBEsol": 537.53}, {"member": "α-cristobalite SiO₂(101) with 4.9 single silanols per nm²", "note": "1s of O in C8H19N2OW, bonded to H and W; its sort is unchecked against measurements", "r²SCAN": 537.58, "HSE06": 537.59, "PBEsol": 537.61}], "agreement": {"margin": 0.1, "all methods": {"on_each_member's_sign": {"agree": 3, "disagree": 0}, "on_each_pair's_order": {"agree": 2, "disagree": 0, "too_close_to_tell": 1}}, "HSE06 against r²SCAN": {"on_each_member's_sign": {"agree": 3, "disagree": 0}, "on_each_pair's_order": {"agree": 2, "disagree": 0, "too_close_to_tell": 1}, "mean_difference": 0.03, "mean_absolute_difference_as_percent_of_the_mean_size": 0.0, "mean_absolute_difference_in_changes_between_members_as_percent_of_their_mean_size": 3.0}, "PBEsol against r²SCAN": {"on_each_member's_sign": {"agree": 3, "disagree": 0}, "on_each_pair's_order": {"agree": 2, "disagree": 0, "too_close_to_tell": 1}, "mean_difference": 0.0, "mean_absolute_difference_as_percent_of_the_mean_size": 0.0, "mean_absolute_difference_in_changes_between_members_as_percent_of_their_mean_size": 5.0}}}, {"quantity": "C 1s binding energy from the clean face's vacuum level, in eV", "methods_and_checks": ["Plane-wave PAW DFT in VASP 6.6.1, as the difference of total energies with and without a core hole, corrected on a surface for the hole's periodic images. Each functional takes the same structure, which r²SCAN+rVV10 in our DFT code relaxed, mostly from a learned potential's proposal. Each element's binding energies are tied to one measured line, so the functionals' agreement on their size shows little, and it's their changes between members that test them. The runs have a frozen core, and on our test molecules r²SCAN's 2p shifts of Al, Si, P and S were on average 6 to 7% larger than all-electron PySCF's, by up to 0.6 eV, and some metals' were off by as large a share or more. A small shift whose initial- and final-state parts nearly cancel can be off by a larger one. A member with unlike atoms of an element gives the sort that its note names. Unless the quantity names an element, that atom can be of another element from one member to the next, as the one that binds comes first. Outside metals each face has its own zero, its vacuum level, so a change of binding energy between faces includes that of their potentials, and spectra wouldn't show it as it stands. Members can differ in their site and coverage, and their own records have the known errors."], "members": [{"member": "amorphous InGaZnO₄ with 6.9 OH per nm²", "note": "1s of C in C8H19N2OW, bonded to N and 3 C; its sort is unchecked against measurements", "r²SCAN": 290.73, "HSE06": 290.86, "PBEsol": 290.78}, {"member": "hydroxylated monoclinic HfO₂(-111), with 2.3 terminal OH and 2.3 bridging OH per nm²", "note": "1s of C in C8H19N2OW, bonded to N and 3 C; its sort is unchecked against measurements", "r²SCAN": 290.96, "HSE06": 291.07, "PBEsol": 291.01}, {"member": "α-cristobalite SiO₂(101) with 4.9 single silanols per nm²", "note": "1s of C in C8H19N2OW, bonded to N and 3 C; its sort is unchecked against measurements", "r²SCAN": 291.15, "HSE06": 291.25, "PBEsol": 291.23}], "agreement": {"margin": 0.1, "all methods": {"on_each_member's_sign": {"agree": 3, "disagree": 0}, "on_each_pair's_order": {"agree": 3, "disagree": 0}}, "HSE06 against r²SCAN": {"on_each_member's_sign": {"agree": 3, "disagree": 0}, "on_each_pair's_order": {"agree": 3, "disagree": 0}, "mean_difference": 0.113, "mean_absolute_difference_as_percent_of_the_mean_size": 0.0, "mean_absolute_difference_in_changes_between_members_as_percent_of_their_mean_size": 7.1}, "PBEsol against r²SCAN": {"on_each_member's_sign": {"agree": 3, "disagree": 0}, "on_each_pair's_order": {"agree": 3, "disagree": 0}, "mean_difference": 0.06, "mean_absolute_difference_as_percent_of_the_mean_size": 0.0, "mean_absolute_difference_in_changes_between_members_as_percent_of_their_mean_size": 7.1}}}, {"quantity": "shift from the substrate's own line, of a surface atom that the species has changed, in eV", "methods_and_checks": ["Plane-wave PAW DFT in VASP 6.6.1, as the difference of total energies with and without a core hole, corrected on a surface for the hole's periodic images. Each functional takes the same structure, which r²SCAN+rVV10 in our DFT code relaxed, mostly from a learned potential's proposal. Each element's binding energies are tied to one measured line, so the functionals' agreement on their size shows little, and it's their changes between members that test them. The runs have a frozen core, and on our test molecules r²SCAN's 2p shifts of Al, Si, P and S were on average 6 to 7% larger than all-electron PySCF's, by up to 0.6 eV, and some metals' were off by as large a share or more. A small shift whose initial- and final-state parts nearly cancel can be off by a larger one. A member with unlike atoms of an element gives the sort that its note names. Unless the quantity names an element, that atom can be of another element from one member to the next, as the one that binds comes first. Outside metals each face has its own zero, its vacuum level, so a change of binding energy between faces includes that of their potentials, and spectra wouldn't show it as it stands. Members can differ in their site and coverage, and their own records have the known errors."], "members": [{"member": "amorphous InGaZnO₄ with 6.9 OH per nm²", "note": "1s of surface O bonded to Ga, and to W of the species; its sort is unchecked against measurements", "r²SCAN": 0.9, "HSE06": 0.95, "PBEsol": 0.87}, {"member": "hydroxylated monoclinic HfO₂(-111), with 2.3 terminal OH and 2.3 bridging OH per nm²", "note": "4f7/2 of surface Hf bonded to 6 O, and to O of the species; its sort is unchecked against measurements", "r²SCAN": -0.05, "HSE06": -0.04, "PBEsol": -0.06}, {"member": "α-cristobalite SiO₂(101) with 4.9 single silanols per nm²", "note": "1s of surface O bonded to Si, and to W of the species; its sort is unchecked against measurements", "r²SCAN": -0.86, "HSE06": -0.84, "PBEsol": -0.79}], "agreement": {"margin": 0.1, "all methods": {"on_each_member's_sign": {"agree": 2, "disagree": 0, "too_close_to_tell": 1}, "on_each_pair's_order": {"agree": 3, "disagree": 0}}, "HSE06 against r²SCAN": {"on_each_member's_sign": {"agree": 2, "disagree": 0, "too_close_to_tell": 1}, "on_each_pair's_order": {"agree": 3, "disagree": 0}, "mean_difference": 0.0267, "mean_absolute_difference_as_percent_of_the_mean_size": 4.4, "mean_absolute_difference_in_changes_between_members_as_percent_of_their_mean_size": 2.3}, "PBEsol against r²SCAN": {"on_each_member's_sign": {"agree": 2, "disagree": 0, "too_close_to_tell": 1}, "on_each_pair's_order": {"agree": 3, "disagree": 0}, "mean_difference": 0.01, "mean_absolute_difference_as_percent_of_the_mean_size": 6.1, "mean_absolute_difference_in_changes_between_members_as_percent_of_their_mean_size": 5.7}}}]}